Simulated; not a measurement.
{"formula": "Ge4Se3S", "space_group": "P-1", "property": "surface energy and band edges", "of": {"face": "(0 0 1)", "termination": "Ge, with Ge at 0.08 Å and 2 Se at 0.28 Å beneath it as cut"}, "method": {"name": "r²SCAN+rVV10 on a slab, with HSE06 for the band edges that are marked so", "program": "dft", "known_error": "In our tests on ten faces, ionisation energies were on average 0.4 eV off in HSE06 and 0.8 in r²SCAN, and up to 1.1 and 1.7 too low (MgO), and seven faces' affinities 0.3 and 0.4 eV off on average, and up to 0.9 and 1.2; the surface energy is untested."}, "notes": ["Layers, chains or molecules can stay where the learned potential left them, with forces under the limit, so the outer atoms' moves are unsure.", "The cut breaks no bond between nearest neighbours.", "The slab is bare and stoichiometric. A learned potential (PET-OMat) chose its cut and starting positions, from which r²SCAN+rVV10 relaxed it, with its middle held. A reconstruction may have been missed.", "The remaining notes are on the crystal's structure and ground state.", "The gap in r²SCAN+rVV10 is typically 20 to 30% too narrow, by our tests."], "caution": "Some of these results are doubtful; see the notes after them.", "structure": {"cell": {"a": 5.877, "b": 5.877, "c": 11.481, "alpha": 101.78, "beta": 102.24, "gamma": 100.62}, "sites": [["Ge", "2i", 0.1279, 0.2457, 0.1247], ["Ge", "2i", 0.2415, 0.6162, 0.6207], ["Ge", "2i", 0.244, 0.8698, 0.3799], ["Ge", "2i", 0.3624, 0.255, 0.8678], ["Se", "2i", 0.2074, 0.6968, 0.1511], ["Se", "2i", 0.2975, 0.8065, 0.8499], ["Se", "2i", 0.3034, 0.2988, 0.3547], ["S", "2i", 0.1889, 0.2113, 0.6501]], "relaxed_in": "r²SCAN+rVV10", "starting_structure": "an ordered model of a disordered alloy, made by putting other elements into a structure from the Materials Project or the Crystallography Open Database and relaxing it with the learned potential PET-OMat", "slab": {"atoms": 32, "thickness_A": 21.7, "surface_cell": {"a": 5.88, "b": 5.88, "gamma": 79.4}}}, "values": {"surface_energy_J_per_m2": 0.25, "cleavage_energy_meV_per_A2": 31.4, "ionisation_energy_eV": 4.89, "electron_affinity_eV": 3.78, "ionisation_energy_hse06_eV": 5.01, "electron_affinity_hse06_eV": 3.56, "gap_at_face_eV": 1.11, "tensile_surface_stress_averaged_over_directions_N_per_m": 0.0, "outer_atoms_move_out_from_slab_middle_A": {"Ge": -0.04}}, "ground_state": {"method": "r²SCAN+rVV10", "program": "dft", "energy_above_hull_meV_per_atom": 31, "magnetic_order": "none"}, "notes_on_the_results": {"notes": ["The final run, on a finer mesh than the relaxation's, leaves forces of up to 0.15 eV/Å, so the moves are rough.", "Another cut of this face gives 0.26 J/m²."]}, "run_times": {"this_property": ["The learned potential PET-OMat, first guess at the structure, which DFT may not use (16 atoms): 11 s on 4 vCPUs (AMD EPYC).", "The learned potential PET-OMat, screening and relaxations of candidate slabs, 3 runs (at most 128 atoms): from 83 s (1 face) to 6.5 min (17 faces) on 16 vCPUs (AMD EPYC), summing to 10 min.", "r²SCAN+rVV10 relaxation in a fixed cell (16 atoms, 9 k-points, cell with vacuum, 5 steps): 3 s on one H100 GPU.", "r²SCAN+rVV10 relaxation in a fixed cell, 7 runs (cell with vacuum): from 8 s (16 atoms, 9 k-points, 6 steps) to 1.8 min (80 atoms, 6 k-points, 7 steps) on 16 vCPUs (AMD EPYC), summing to 5.5 min.", "r²SCAN+rVV10 single point, 6 runs (16 atoms): from 11 s (42 k-points) to 29 s (16 k-points, cell with vacuum) on 4 vCPUs, summing to 99 s.", "r²SCAN+rVV10 single point, 8 runs: from 6 s (16 atoms, 42 k-points) to 42 s (80 atoms, 6 k-points, cell with vacuum) on 16 vCPUs (AMD EPYC), summing to 2.6 min.", "r²SCAN+rVV10 single point (48 atoms, 6 k-points, cell with vacuum): 4 s on one H100 GPU.", "r²SCAN+rVV10 single point with band energies, 5 runs: from 11 s (16 atoms, 60 k-points, bands at 1 k-point) to 2.6 min (80 atoms, 6 k-points, bands at 17 k-points, cell with vacuum) on 16 vCPUs (AMD EPYC), summing to 5.9 min.", "r²SCAN+rVV10 single point with band energies (16 atoms, 24 k-points, bands at 1 k-point): 12 s on 4 vCPUs (AMD EPYC).", "HSE06 single point with band energies (16 atoms, 60 k-points, bands at 6 k-points): 49 s on 32 vCPUs (AMD EPYC).", "HSE06 single point, 2 runs (16 atoms, 9 k-points, cell with vacuum): 3.1 to 3.5 min each on 16 vCPUs (AMD EPYC).", "HSE06 single point, 2 runs (48 atoms, 2 k-points, cell with vacuum): 15 to 17 min each on 32 vCPUs (Intel Xeon).", "Together these used 26 vCPU-hours and 7 s of an H100.", "These runs were for 4 cuts of its faces together."]}}